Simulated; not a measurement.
{"formula": "Na3Ba2USe6", "space_group": "C2/m", "property": "magnetic ordering temperature, exchange couplings and magnons", "method": {"name": "r²SCAN+rVV10 fit to collinear orders' energies, with a classical Monte Carlo", "program": "The DFT code and UppASD 6.0.2", "known_error": "Our tests had too few crystals with such spins to give its error."}, "notes": ["The couplings are from the energies of collinear orders, with the relaxed crystal held. 10 runs were made, in cells of up to 24 atoms. The k-meshes have 18 to 20 points.", "The Curie–Weiss temperature is much rougher than an ordering temperature, and can have the wrong sign where couplings compete.", "With the same couplings, quantum spins S would have mean-field and Curie–Weiss temperatures (S + 1)/S times as large as these classical ones.", "The remaining notes are on the crystal's structure and ground state.", "A partly filled 5f shell has several states in r²SCAN, and a calculation can end in one that is up to 0.1 eV per atom above the lowest, with another gap and another ranking of the magnetic orders.", "The ground state's moments on uranium are the spins alone, without the orbital moments that spin–orbit coupling brings. The real moments on uranium, and their order, may be quite different, or they may vanish.", "r²SCAN puts the filled 5f levels of uranium too high and the empty ones too low, so the real gap may be much wider than r²SCAN's.", "With spin–orbit coupling a gap in r²SCAN+rVV10 is usually too narrow, so it needn't be nearer the real one than the gap without.", "r²SCAN+rVV10 can choose the wrong magnetic order, or give one to a crystal that really has none."], "caution": "Some of these results are doubtful; see the notes after them.", "values": {"neel_temperature_K": null}, "structure": {"cell": {"a": 7.772, "b": 13.501, "c": 7.225, "beta": 111.38}, "sites": [["Na", "2a", 0, 0, 0], ["Na", "4g", 0, 0.3385, 0], ["Ba", "4h", 0, 0.168, 0.5], ["U", "2d", 0, 0.5, 0.5], ["Se", "4i", 0.2873, 0, 0.7326], ["Se", "8j", 0.2277, 0.3545, 0.7471]], "relaxed_in": "r²SCAN+rVV10", "starting_structure": "a calculated one from the Alexandria database"}, "ground_state": {"method": "r²SCAN+rVV10", "program": "dft", "energy_above_hull_meV_per_atom": 24, "magnetic_order": "antiferromagnetic"}, "notes_on_the_results": {"notes": ["The fit is too poor for any of the figures below to be given as a value. Such a misfit comes from couplings of more than two spins, from orbitals that are filled differently in different orders, or from longer couplings than could be fitted.", "They are fitted to E = −Σ J e·e over pairs of unit vectors, so a positive J favours parallel spins. There are 4 couplings, out to 8.5 Å, which take in those of longer bonds. Of the couplings, 3 are too small to tell from none, and taken as none. The fit misses the energies by 0.69 meV per spin, where those energies span 3.2 meV per spin. The spins are U 1.0 μB, as their shares of the net moment when all are parallel. Spin–orbit coupling is left out, and the functional describes the f moments of U badly, so what follows may be far from the truth.", "The chief couplings in meV, each with the first atom's number of such neighbours and how their spins lie: U–U −1.14 (2 at 8.47 Å, opposed).", "All of one atom's couplings add up to: U +2.28 meV. In such a sum each counts as positive where it favours this order. In the model, parallel spins lie 2.3 meV per spin above this order, with the structure held.", "In the model this order is stable against every small turn, so no spiral, canting or other order lies lower.", "In a classical Monte Carlo (UppASD) it orders at 0.30 K, against 8.8 K in mean field. Its couplings of over a twentieth of the strongest join the spins only into chains. The Monte Carlo's figure then rests on what little holds the order together, and on the shape of the sample that was simulated, so it isn't given as a value. Whether and where the real crystal orders would also depend on quantum fluctuations and on the anisotropy, which is left out. The Curie–Weiss temperature is −8.8 K for these classical spins.", "Magnons, by UppASD's linear spin-wave theory without anisotropy: their band is 4.6 meV wide, and long waves travel at 5.8 km/s in the fastest direction. The long waves' speed in the slowest direction couldn't be settled. But the long waves depend too much on distant couplings for that to be given as a value.", "The remaining notes are on the crystal's structure and ground state.", "The ground state's band edges weren't searched for again with spin–orbit coupling, so its gap with that may be too wide."]}, "run_times": {"this_property": ["r²SCAN+rVV10 single point, 10 runs (24 atoms, spin-polarised): from 13 s to 27 s (both of those: 18 k-points) on 16 vCPUs (Intel Xeon), summing to 2.9 min.", "UppASD, classical Heisenberg Monte Carlo temperature scan with the model's ground state and spin waves (2 spins and 2 couplings per cell, supercells of some thousands of spins): 22 s on 16 vCPUs (AMD EPYC).", "Together these used 52 vCPU-minutes."]}}